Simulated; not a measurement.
{"formula": "BAs", "space_group": "F-43m", "property": "band gap's change with temperature", "method": {"name": "the non-adiabatic theory of Allen, Heine and Cardona, with r²SCAN's electrons and harmonic phonons from displaced atoms in a supercell, and a learned potential's thermal expansion", "program": "VASP 6.6.1, with our DFT code for the Born charges, the electronic permittivity and the expansion's effect on the gap; UPET 0.3.1 for the learned potentials; phonopy 4.13.0 to test the phonons; and our own scripts for the force constants, the longest polar waves, Fröhlich's estimate and the expansion", "known_error": "In our tests on tetrahedral group IV, III–V and II–VI semiconductors, 12 slopes near 300 K were typically 12% off measurement, mostly too gentle, and 15 zero-point shifts 40% off (most against the values in Miglio et al., arXiv:2011.12765), mostly too large in size, but other crystals may err far more: in LiH the method missed nearly all of the gap's measured fall from 0 to 300 K."}, "notes": ["Each shift, and each change of the cell, is from the static crystal, whose atoms are at rest. A band edge's shift is positive upward in energy. The edges' wave vectors are the ground state's, and a real or warm crystal may order its valleys otherwise. Excitons, spin–orbit coupling and the phonons' anharmonicity are left out.", "The thermal expansion is by the quasi-harmonic approximation to first order, in the learned potential PET-OMAD, on a structure that the potential relaxed and DFT didn't. Its strains are put on the cell that is given, and DFT gives their effect on the gap.", "Such potentials' expansions are typically 10 to 20% off measurement, and sometimes far more.", "The phonons were calculated in one supercell, of 54 atoms and with one wave vector for its electrons, and interpolated to a mesh of 36×36×36, with a correction for longer polar waves.", "Fröhlich's binding, αħω, is what the field of the polar phonons alone would give a carrier at its band edge, and is only for comparison. Its mass is the square of the mean of √m over directions and over the edge's bands, a polar phonon's energy from the edge.", "A band edge's k is in the reciprocal vectors of the cell that is given.", "The gap at 300 K is the ground state's gap plus the shift, so it has that gap's error.", "The remaining notes are on the crystal's structure and ground state.", "The gap in r²SCAN is typically 20 to 30% too narrow, by our tests."], "structure": {"cell": {"a": 4.784}, "sites": [["B", "4a", 0, 0, 0], ["As", "4c", 0.25, 0.25, 0.25]], "relaxed_in": "r²SCAN", "starting_structure": "a measured one from the Crystallography Open Database"}, "values": {"slope_at_300_K_meV_per_K": -0.16, "zero_point_shift_meV": -90, "shift_at_300_K_meV": -115, "change_from_0_to_300_K_meV": -25, "band_gap_at_300_K_in_r²SCAN_eV": 1.26, "by_vibrations_at_a_fixed_lattice": {"slope_at_300_K_meV_per_K": -0.18, "zero_point_shift_meV": -98, "shift_at_300_K_meV": -124}, "by_thermal_expansion": {"slope_at_300_K_meV_per_K": 0.01, "zero_point_shift_meV": 8, "shift_at_300_K_meV": 9}, "valence_edge_at_a_fixed_lattice": {"at": "Γ", "slope_at_300_K_meV_per_K": 0.07, "zero_point_shift_meV": 47, "shift_at_300_K_meV": 58}, "conduction_edge_at_a_fixed_lattice": {"at": "a point near k = (0.78, 0, 0)", "slope_at_300_K_meV_per_K": -0.1, "zero_point_shift_meV": -51, "shift_at_300_K_meV": -67}, "frohlich_coupling": {"hole": 0.0044, "electron": 0.0044}, "frohlich_binding_meV": {"hole": 0.4, "electron": 0.4}, "frohlich_mass_m_e": {"hole": 0.34, "electron": 0.33}, "mean_electronic_permittivity": 9.3, "mean_static_permittivity": 9.4, "mean_polar_phonon_meV": 87, "mean_phonon_meV": 55, "rms_displacement_along_one_axis_pm": {"B": {"0 K": 5.3, "300 K": 6.5}, "As": {"0 K": 3.3, "300 K": 5.4}}, "volume_change_in_a_learned_potential_percent": {"0 K": 0.77, "300 K": 0.94}}, "measured": ["The measured band gap is 1.82 eV, an indirect gap, at room temperature, by optical absorption, on a single crystal, taken here to be of the form with space group F-43m (Kang et al., arXiv:1911.11281, 2019).", "A measured gap includes the effects of vibrations and of spin–orbit coupling, which usually narrow it, and an optical one is lower again by the exciton's binding. Where the gap is indirect, a value that isn't said to be direct or indirect may be the lowest direct gap.", "Measured: band gap 1.82 eV (zincblende).", "Measured: band gap 1.81 eV (cubic)."], "ground_state": {"method": "r²SCAN", "program": "our DFT code", "energy_above_hull_meV_per_atom": 19, "band_gap_eV": 1.38, "magnetic_order": "none"}, "notes_on_the_results": {"notes": ["A second learned potential, PET-MAD, gives its own expansion, likewise of a structure that it relaxed, which moves the gap by +9 meV at 0 K and +11 meV at 300 K, with a slope of +0.015 meV/K.", "Halving that mesh moves the shifts at 0 and 300 K by 0 and 0 meV, and the slope by 0.00 meV/K.", "In VASP's runs for the vibrations, the gap between the wave vectors of the ground state's edges is 1.37 eV before any shift."]}, "run_times": {"this_property": ["Our DFT code, r²SCAN single point, 8 runs (2 atoms): from 1 s (7×7×7 k-mesh) to 4 s (11×11×11 k-mesh) on 4 vCPUs (Intel Xeon), summing to 20 s.", "Our DFT code, r²SCAN DFPT permittivity and Born charges with their ground state (2 atoms, 7×7×7 k-mesh, 8×8×8 k-mesh for the field's response in a reduced basis): 21 s on 4 vCPUs (Intel Xeon).", "The learned potential PET-OMAD, relaxation, and quasi-harmonic phonons in supercells (2-atom unit cell): 34 s on 4 vCPUs (AMD EPYC).", "Our DFT code, r²SCAN single point with band energies, 9 runs (2 atoms, 7×7×7 k-mesh): from 1 s to 4 s (both of those: bands at 49 k-points) on 4 vCPUs (Intel Xeon), summing to 16 s.", "The learned potential PET-MAD, relaxation, and quasi-harmonic phonons in supercells (2-atom unit cell): 33 s on 4 vCPUs (AMD EPYC)."]}}